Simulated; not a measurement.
{"molecule": "Te(NMe2)", "what": "The cross section and rate for the ionisation of (dimethylamido)tellurium by electrons, with its polarisability, in the gas", "formula": "C2H6NTe", "ligands": {"NMe2": "dimethylamido"}, "about": "Each species is calculated as one molecule in vacuum, in its lowest form found. Molecules are chosen to fill series, and some have never been made.", "series": ["The ions of M(NMe2), in the gas", "The ions of TeX, in the gas"], "method": {"structure": "The lowest form found of the neutral, a doublet, from starts that the learned potential OrbMol-v2 proposed. It was relaxed in ωB97X-D3(BJ), in PySCF.", "cross_section": "The binary-encounter-Bethe (BEB) model of Kim and Rudd (Phys. Rev. A 50, 3954), a formula with no fitted constant, on the binding and kinetic energies of Hartree–Fock orbitals from PySCF 2.15.1. Those are in def2-TZVP. The level with the largest share (81%) of the orbital that ωB97X-D3(BJ)'s ion lacks is moved to ωB97M-V's vertical ionisation energy, as is any that lies above that, and the others keep Hartree–Fock's energies, which are often too deep. The rates depend strongly on those levels, so they're rougher than the peak. It's the total over all the ions that a collision gives, but leaves out excitation followed by autoionisation. Orbitals of like energies are listed together. Atoms beyond Ne have that basis uncontracted, and SBKJC core potentials, after Huo and Kim (Chem. Phys. Lett. 319, 576). Ionisation from those cores is left out.", "on_G₀W₀'s_levels": "The same sum, on ωB97X-D3(BJ)'s orbitals in that basis, with their binding energies from PySCF's G₀W₀ (density-fitted, by analytic continuation), and with no level moved. Each estimates a band of the photoelectron spectrum, without spin–orbit coupling, though beyond about 20 eV a real band often breaks up into satellites. Levels that DFT puts deeper than 40 eV only keep DFT's energies, and are marked so. A level's make-up is Löwdin's, in the free atoms' orbitals. Each spin has levels of its own, which only roughly stand for the ion's multiplets.", "dipole_and_polarisability": "ωB97M-V without its VV10 term, in PySCF, with all electrons in x2c-TZVPPall and diffuse functions. The polarisability is the electronic part alone, from the dipole in small static fields."}, "checks_against_measurements": ["On 13 measured peak cross sections of main-group molecules (etchants, CO2 and halides of Si, Ga, Ge and Sn), BEB on Hartree–Fock's levels is off by a mean of 1.54 Å² (20.6%), and it misses the limits that were set beforehand (20% in values, 50% in their differences, and 85% of those with the right sign). Its mean signed error is -9.8%, and its largest is 3.71 Å². Its differences between related molecules are 38% off, and 10 of the 11 that are clearly not zero have the right sign. On those 13, BEB on G₀W₀'s levels is off by 22.7%, and misses the limits too. On 7 more (alcohols, oxides of nitrogen and C2H2), which are too few to judge, the two are off by 12.5% and 20.6%, or 16.1% and 19.5% with a rough value for SiMe4.", "The rates, and the cross sections away from the peak, aren't checked.", "On 240 measured photoelectron bands up to 20 eV, of 50 small closed-shell molecules with no metal (matched in order), G₀W₀ is off by a mean of 0.24 eV (1.6%) and at most 1.0 eV, which passes the limit of 3% that was set beforehand. On 58 measured first bands of closed shells, many with heavy atoms, G₀W₀ is off by a mean of 0.15 eV (1.3%) and at most 0.5 eV, which passes the limit of 3% that was set beforehand. Radicals' aren't checked.", "On 16 measured polarisabilities (of hydrides, halides, three metallocenes and OsO4), ωB97M-V is off by a mean of 0.31 Å³ (3.6%), which passes the limit of 6% that was set beforehand, as do its trends. It had no case like this one, so this counts as unchecked."], "doubts": ["Some of these results are doubtful; see the notes after them."], "vertical_ionisation_energy_eV": {"ωB97M-V": 7.53, "PBE0-D3(BJ)": 7.47, "r²SCAN-D4": 7.4, "B2GP-PLYP-D3(BJ)": 7.38, "CCSD(T)": 7.39}, "Hartree–Fock_orbitals_[binding_eV,kinetic_eV,electrons]": [[7.9, 12.7, 1], [8.3, 12.8, 1], [8.6, 24.4, 1, "moved to the ionisation energy"], [9.4, 33.4, 1], [11.7, 31.3, 1], [12.6, 30.8, 1], [13.0, 33.1, 1], [14.4, 33.6, 2], [15.0, 27.6, 2], [16.3, 23.0, 1], [16.8, 34.4, 2], [16.9, 25.0, 2], [17.6, 28.2, 1], [19.8, 25.4, 1], [20.8, 25.3, 1], [23.9, 30.8, 2], [26.3, 37.3, 2], [33.0, 46.2, 2], [306.3, 435.9, 4], [423.8, 601.9, 2]], "BEB_cross_section_Å²": {"8 eV": 0.0826, "10 eV": 1.12, "12 eV": 2.21, "15 eV": 3.79, "20 eV": 6.52, "30 eV": 10.3, "50 eV": 12.9, "70 eV": 13.1, "100 eV": 12.4, "200 eV": 9.44, "500 eV": 5.37, "1000 eV": 3.22}, "its_peak": {"eV": 64, "Å²": 13.2}, "BEB_rate_coefficient_for_Maxwellian_electrons_m³_per_s": {"kT = 2 eV": {"value": 1.2e-15, "with_the_methods'_highest_and_lowest_ionisation_energies": [1.2e-15, 1.2e-15]}, "kT = 3 eV": {"value": 6.2e-15, "with_the_methods'_highest_and_lowest_ionisation_energies": [6.2e-15, 6.3e-15]}, "kT = 5 eV": {"value": 2.8e-14, "with_the_methods'_highest_and_lowest_ionisation_energies": [2.8e-14, 2.9e-14]}, "kT = 10 eV": {"value": 1.1e-13, "with_the_methods'_highest_and_lowest_ionisation_energies": [1.1e-13, 1.1e-13]}}, "on_G₀W₀'s_levels": {"G₀W₀_levels_[binding_eV,kinetic_eV,electrons,make-up]": [[7.7, 26.1, 1, "66% Te 5p, 27% N 2p"], [7.8, 13.1, 1, "98% Te 5p"], [8.0, 13.2, 1, "98% Te 5p"], [9.2, 31.7, 1, "53% N 2p, 27% Te 5p"], [10.4, 30.9, 1, "43% N 2p, 33% Te 5p"], [12.1, 32.9, 1, "31% N 2p, 24% Te 5p"], [12.4, 33.9, 1, "31% N 2p, 22% Te 5p"], [13.7, 33.8, 2, "54% C 2p, 33% H 1s"], [14.3, 28.3, 2, "59% C 2p, 38% H 1s"], [15.6, 24.7, 2, "43% C 2p, 22% H 1s"], [15.7, 35.6, 2, "46% C 2p, 30% N 2p"], [15.9, 26.9, 2, "50% C 2p, 24% H 1s"], [18.2, 28.2, 1, "34% Te 5s, 20% C 2p"], [18.7, 28.8, 1, "35% Te 5s, 21% H 1s"], [21.1, 28.7, 2, "28% Te 5s"], [23.4, 38.6, 2, "47% C 2s, 30% H 1s"], [28.2, 47.0, 2, "47% N 2s, 23% C 2s"], [280.4, 435.5, 4, "99% C 1s", "DFT's"], [393.0, 601.4, 2, "100% N 1s", "DFT's"]], "BEB_cross_section_Å²": {"8 eV": 0.0918, "10 eV": 1.21, "12 eV": 2.4, "15 eV": 4.18, "20 eV": 7.28, "30 eV": 11.4, "50 eV": 14.1, "70 eV": 14.3, "100 eV": 13.4, "200 eV": 10.2, "500 eV": 5.77, "1000 eV": 3.45}, "its_peak": {"eV": 62, "Å²": 14.4}, "BEB_rate_coefficient_for_Maxwellian_electrons_m³_per_s": {"kT = 2 eV": 1.3e-15, "kT = 3 eV": 6.8e-15, "kT = 5 eV": 3.1e-14, "kT = 10 eV": 1.3e-13}, "agreement": "Its first level, at 7.68 eV, is 1% below ωB97M-V's vertical ionisation energy without its spin–orbit shift. Its peak is 9% above that on Hartree–Fock's levels, and its rate at kT = 3 eV is 10% above theirs."}, "in_ωB97M-V": {"dipole_moment_D": 1.99, "mean_polarisability_Å³": 12.3}, "atoms_in_ωB97X-D3(BJ)_Å": "Te 0.000 0.000 0.000; C 2.829 0.818 -0.595; N 1.541 0.436 -1.136; C 1.477 0.418 -2.583; H 3.610 0.126 -0.936; H 3.103 1.828 -0.929; H 2.798 0.804 0.493; H 0.484 0.118 -2.910; H 2.213 -0.288 -2.991; H 1.701 1.412 -2.991", "notes_on_the_results": {"doubts": ["In ωB97M-V, Te(NMe2)⁺ at the neutral's structure is a mixture of spins (⟨S²⟩ is 0.32, against 0.00 for a pure singlet), and no energy is corrected for that."]}, "run_times": ["ωB97X-D3(BJ) relaxations of a neutral species, with its vibrations, and its single points in four functionals and with spin–orbit coupling, and its ions at that structure, its Hartree–Fock orbitals and its dipole in small fields, in PySCF (10 atoms): 987 s on 4 vCPUs (AMD EPYC).", "ωB97X-D3(BJ) single points of a neutral and its cation, with the neutral's Hartree–Fock orbitals and G0W0 levels, in PySCF (10 atoms): 103 s on 4 vCPUs (AMD EPYC)."]}